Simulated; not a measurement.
{"formula": "SrAg2GeSe2S2", "space_group": "C2", "property": "band gap", "method": {"name": "HSE06, without phonons or spin–orbit coupling, but for the values that name the coupling", "program": "dft", "known_error": "In our tests on 80 compounds of Cu or Ag, HSE06 missed the measured gap by 0.35 eV on average, and was usually too narrow."}, "notes": ["Coordinates of k are in the reciprocal axes of the conventional cell."], "structure": {"cell": {"a": 10.481, "b": 6.945, "c": 7.131, "beta": 131.74}, "sites": [["Ag", "4c", 0.1929, 0, 0.6766], ["Sr", "2a", 0, 1.0054, 0], ["Ge", "2b", 0, 0.4947, 0.5], ["Se", "4c", 0.1655, 0.6952, 0.8589], ["S", "4c", 0.1682, 0.3133, 0.4857]], "relaxed_in": "r²SCAN", "starting_structure": "a calculated one from the Open Quantum Materials Database"}, "values": {"band_gap_eV": 1.1, "gap_type": "indirect", "valence_top_at": "zone-boundary point k = (1, 0, 0)", "conduction_bottom_at": "Γ", "least_direct_gap_eV": 1.24, "least_direct_gap_at": "zone-boundary point k = (1, 0, 0)", "band_gap_with_spin_orbit_eV": 1.1}, "ground_state": {"method": "r²SCAN", "program": "dft", "energy_above_hull_meV_per_atom": 7, "band_gap_eV": 0.6, "magnetic_order": "none"}, "notes_on_the_results": {"notes": ["Spin–orbit coupling doesn't change the gap in r²SCAN on this structure, and so is taken not to change HSE06's."]}, "run_times": {"this_property": ["HSE06 single point with band energies (8 atoms, 100 k-points, bands at 2 k-points): 42 s on 16 vCPUs (AMD EPYC).", "HSE06 single point (8 atoms, 100 k-points): 78 s on 16 vCPUs (AMD EPYC).", "r²SCAN+SOC single point with band energies (8 atoms, 72 k-points, with a search for the band edges over many further k-points): 42 s on 16 vCPUs (AMD EPYC).", "Together these used 43 vCPU-minutes.", "Of these, the runs added for a study of the band edges with spin–orbit coupling (methods run: r²SCAN+SOC) used 11 vCPU-minutes.", "A calculation may also rest on runs that weren't added for it."]}}